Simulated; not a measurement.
{"formula": "Ti2Ge", "space_group": "Pnma", "property": "magnetic moments under pressure", "method": {"name": "r²SCAN, from cells of slightly less and more volume with the shape and atoms relaxed, at 0 K", "program": "dft", "known_error": "In our tests of r²SCAN on three strongly magnetic metals, the net moment's fall with pressure was within 12% of the measured one in two of them, but three times too small in YFe₂, and in 29 crystals whose d ln m/d ln V was 1 or more, another meta-GGA found no magnetic order in half, and typically differed by a factor of two in the rest."}, "caution": "The crystal's structure or ground state is in some doubt; see the notes after the results.", "values": {"log_moment_slope_with_log_volume": 4.95, "hydrostatic_bulk_modulus_GPa": 127}, "structure": {"cell": {"a": 5.416, "b": 4.279, "c": 8.23}, "sites": [["Ti", "4c", 0.1069, 0.25, 0.1929], ["Ti", "4c", 0.1547, 0.25, 0.5379], ["Ge", "4c", 0.184, 0.25, 0.864]], "relaxed_in": "r²SCAN", "starting_structure": "a calculated one from the Open Quantum Materials Database"}, "ground_state": {"method": "r²SCAN", "program": "dft", "energy_above_hull_meV_per_atom": 68, "magnetic_order": "antiferromagnetic", "kind_of_order_is_decided_in_this_method": false}, "notes_on_the_results": {"notes": ["With 2% less and more volume (steps of 0.02 in ln V), and the shape and atoms relaxed, in the same magnetic order, the pressure changes by +2.66 and −2.43 GPa, which is a bulk modulus of 127 GPa. Each 1% of volume changes a by 0.46%, b by 0.19% and c by 0.35%.", "The integral of the spin density's size, which is 0.41 μB per atom, changes by −10.29% when squeezed and by +9.51% when stretched, so d ln m/d ln V is 4.95.", "The remaining notes are on the crystal's structure and ground state.", "The crystal lies 68 meV per atom above another structure of this formula, one from Alexandria in space group P-62m.", "The magnetic order is undecided, since the lowest states are too close to rank with confidence. DFT often gives a metal weak moments that the real one lacks, so this one's may not be real."]}, "run_times": {"this_property": ["r²SCAN relaxation in a fixed cell, 8 runs (12 atoms, 480 k-points, spin-polarised): from 71 s (1 step) to 4.8 min (5 steps) on 16 vCPUs (Intel Xeon), summing to 20 min."]}}